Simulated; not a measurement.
{"formula": "Y3Mg3RhPdCu", "space_group": "P-6", "property": "Bader charges", "method": {"name": "r²SCAN, with Bader's analysis of the density", "program": "our DFT code", "known_error": "In our tests on over 100 crystals, our DFT code's and VASP's mean charges of an element differed by 0.01 e in the median, and by about 0.3 e at most, in perchlorates, where our DFT code's match a calculation with all the electrons."}, "notes": ["A Bader charge is not an oxidation state: in a salt it's usually smaller, and in an alloy it also counts how the atoms share the space.", "Our own script averages the atoms' charges, and gives any maximum of the density on a bond between two like atoms of a non-metal or metalloid to those atoms.", "Electrons between the atoms, as in an electride, count as an atom's unless the density has a maximum there."], "structure": {"cell": {"a": 7.47, "c": 3.934}, "sites": [["Y", "3j", 0.0762, 0.3222, 0], ["Mg", "3k", 0.4237, 0.3344, 0.5], ["Rh", "1b", 0, 0, 0.5], ["Pd", "1d", "1/3", "2/3", 0.5], ["Cu", "1e", "2/3", "1/3", 0]], "relaxed_in": "r²SCAN", "starting_structure": "a calculated one from the Open Quantum Materials Database"}, "values": {"mean_charges_e": {"Y": 1.54, "Mg": 1.3, "Rh": -3.0, "Pd": -2.53, "Cu": -2.99}, "mean_basin_volumes_Å3": {"Y": 17.3, "Mg": 8.4, "Rh": 37.7, "Pd": 36.8, "Cu": 38.5}}, "ground_state": {"method": "r²SCAN", "program": "our DFT code", "energy_above_hull_meV_per_atom": 0, "magnetic_order": "none"}, "run_times": {"this_property": ["Our DFT code, r²SCAN single point with Bader charges (9 atoms, 588 k-points): 40 s on 4 vCPUs (AMD EPYC)."]}}